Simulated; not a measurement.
{"series": "Wet etching by HF, with 3 further water molecules: Ge–OGeH₃, with OH or Cl on the centre", "what_changes": "the number of Cl groups on the centre", "about": "These values are gathered from the members' own records, and the series may have further members that aren't given here. A pair of members is compared in the methods that have both. The methods disagree on it if two put it in opposite orders, each by more than any stated margin, and it's otherwise too close to tell if one is within that margin. Signs are counted likewise. A percentage is null where the mean size is within the margin. Agreement between methods doesn't show that they're right.", "quantities": [{"quantity": "the free-energy barrier at 25 °C, in kJ/mol, as the largest rise from the separate reactants, their complex or an intermediate", "methods_and_checks": ["Each cluster is a free molecule, whose name gives the bond that breaks after a dash, or as atoms 1 and 2 of its SMILES, and one step's rate isn't a film's etch rate. The functionals' values are def2-TZVPD single points by PySCF 2.15.1, in SMD water unless another continuum is named, on B3LYP-D4's structures, which a learned potential proposed, and with B3LYP-D4's vibrations. Any CCSD(T) is Psi4 1.11's DLPNO, with MP2's correction to the basis limit and ωB97M-V's solvation. The separate reactants are the cluster alone, and the etchant with its waters, each at 1 mol/L but for water, which is pure. Every method's barrier is along the path whose top is the lowest found by ωB97M-V, though it may start from a minimum beside that path, and every method's highest free energy is on that same path, which needn't be the lowest by the other methods. These calculations missed their check against measurements. ωB97M-V's barriers are 13 kJ/mol (17%) off on average for molecules in water, and order 49 of 53 clearly different pairs rightly, but its differences are about as far off as the measured ones are large. Against films' etch rates it's 27 kJ/mol (30%) off for Si, Ge and their compounds, and 44 (54%) too low for metals' oxides. It orders only 24 of 35 clear pairs of films rightly, and wrongly makes nitride faster than silica in dilute HF, and Ge slower than Si in H₂O₂."], "members": [{"member": "Ge(OH)₃–OGeH₃", "note": "Associative.", "ωB97M-V": 43.2, "PBE0-D3(BJ)": 44.9, "r²SCAN-D4": 33.1, "LC-ωPBE-D3(BJ)": 46.7, "ωB97M-V in C-PCM": 49.4}, {"member": "GeCl(OH)₂–OGeH₃", "note": "Associative.", "ωB97M-V": 32.4, "PBE0-D3(BJ)": 37.3, "r²SCAN-D4": 30.5, "LC-ωPBE-D3(BJ)": 39.2, "ωB97M-V in C-PCM": 35.0}, {"member": "GeCl₂(OH)–OGeH₃", "note": "Associative. Its record lists a doubt.", "ωB97M-V": 40.9, "PBE0-D3(BJ)": 41.6, "r²SCAN-D4": 38.4, "LC-ωPBE-D3(BJ)": 42.5, "ωB97M-V in C-PCM": 36.0}, {"member": "GeCl₃–OGeH₃", "note": "Associative.", "ωB97M-V": 42.9, "PBE0-D3(BJ)": 47.5, "r²SCAN-D4": 36.1, "LC-ωPBE-D3(BJ)": 47.9, "ωB97M-V in C-PCM": 47.8}], "agreement": {"margin": 4.0, "all methods": {"on_each_member's_sign": {"agree": 4, "disagree": 0}, "on_each_pair's_order": {"agree": 1, "disagree": 1, "too_close_to_tell": 4}}, "PBE0-D3(BJ) against ωB97M-V": {"on_each_member's_sign": {"agree": 4, "disagree": 0}, "on_each_pair's_order": {"agree": 3, "disagree": 0, "too_close_to_tell": 3}, "mean_difference": 2.97, "mean_absolute_difference_as_percent_of_the_mean_size": 7.5, "mean_absolute_difference_in_changes_between_members_as_percent_of_their_mean_size": 45.1}, "r²SCAN-D4 against ωB97M-V": {"on_each_member's_sign": {"agree": 4, "disagree": 0}, "on_each_pair's_order": {"agree": 2, "disagree": 0, "too_close_to_tell": 4}, "mean_difference": -5.32, "mean_absolute_difference_as_percent_of_the_mean_size": 13.4, "mean_absolute_difference_in_changes_between_members_as_percent_of_their_mean_size": 84.0}, "LC-ωPBE-D3(BJ) against ωB97M-V": {"on_each_member's_sign": {"agree": 4, "disagree": 0}, "on_each_pair's_order": {"agree": 2, "disagree": 0, "too_close_to_tell": 4}, "mean_difference": 4.23, "mean_absolute_difference_as_percent_of_the_mean_size": 10.6, "mean_absolute_difference_in_changes_between_members_as_percent_of_their_mean_size": 49.7}, "ωB97M-V in C-PCM against ωB97M-V": {"on_each_member's_sign": {"agree": 4, "disagree": 0}, "on_each_pair's_order": {"agree": 2, "disagree": 0, "too_close_to_tell": 4}, "mean_difference": 2.2, "mean_absolute_difference_as_percent_of_the_mean_size": 11.7, "mean_absolute_difference_in_changes_between_members_as_percent_of_their_mean_size": 103.5}}}, {"quantity": "the path's highest free energy above the separate reactants at 25 °C, in kJ/mol", "methods_and_checks": ["Each cluster is a free molecule, whose name gives the bond that breaks after a dash, or as atoms 1 and 2 of its SMILES, and one step's rate isn't a film's etch rate. The functionals' values are def2-TZVPD single points by PySCF 2.15.1, in SMD water unless another continuum is named, on B3LYP-D4's structures, which a learned potential proposed, and with B3LYP-D4's vibrations. Any CCSD(T) is Psi4 1.11's DLPNO, with MP2's correction to the basis limit and ωB97M-V's solvation. The separate reactants are the cluster alone, and the etchant with its waters, each at 1 mol/L but for water, which is pure. Every method's barrier is along the path whose top is the lowest found by ωB97M-V, though it may start from a minimum beside that path, and every method's highest free energy is on that same path, which needn't be the lowest by the other methods. These calculations missed their check against measurements. ωB97M-V's barriers are 13 kJ/mol (17%) off on average for molecules in water, and order 49 of 53 clearly different pairs rightly, but its differences are about as far off as the measured ones are large. Against films' etch rates it's 27 kJ/mol (30%) off for Si, Ge and their compounds, and 44 (54%) too low for metals' oxides. It orders only 24 of 35 clear pairs of films rightly, and wrongly makes nitride faster than silica in dilute HF, and Ge slower than Si in H₂O₂."], "members": [{"member": "Ge(OH)₃–OGeH₃", "ωB97M-V": 43.2, "PBE0-D3(BJ)": 44.9, "r²SCAN-D4": 33.1, "LC-ωPBE-D3(BJ)": 46.7, "ωB97M-V in C-PCM": 49.4}, {"member": "GeCl(OH)₂–OGeH₃", "ωB97M-V": 32.4, "PBE0-D3(BJ)": 37.3, "r²SCAN-D4": 30.5, "LC-ωPBE-D3(BJ)": 39.2, "ωB97M-V in C-PCM": 35.0}, {"member": "GeCl₂(OH)–OGeH₃", "ωB97M-V": 40.9, "PBE0-D3(BJ)": 41.6, "r²SCAN-D4": 38.4, "LC-ωPBE-D3(BJ)": 42.5, "ωB97M-V in C-PCM": 36.0}, {"member": "GeCl₃–OGeH₃", "ωB97M-V": 42.9, "PBE0-D3(BJ)": 47.5, "r²SCAN-D4": 36.1, "LC-ωPBE-D3(BJ)": 47.9, "ωB97M-V in C-PCM": 47.8}], "agreement": {"margin": 4.0, "all methods": {"on_each_member's_sign": {"agree": 4, "disagree": 0}, "on_each_pair's_order": {"agree": 1, "disagree": 1, "too_close_to_tell": 4}}, "PBE0-D3(BJ) against ωB97M-V": {"on_each_member's_sign": {"agree": 4, "disagree": 0}, "on_each_pair's_order": {"agree": 3, "disagree": 0, "too_close_to_tell": 3}, "mean_difference": 2.97, "mean_absolute_difference_as_percent_of_the_mean_size": 7.5, "mean_absolute_difference_in_changes_between_members_as_percent_of_their_mean_size": 45.1}, "r²SCAN-D4 against ωB97M-V": {"on_each_member's_sign": {"agree": 4, "disagree": 0}, "on_each_pair's_order": {"agree": 2, "disagree": 0, "too_close_to_tell": 4}, "mean_difference": -5.32, "mean_absolute_difference_as_percent_of_the_mean_size": 13.4, "mean_absolute_difference_in_changes_between_members_as_percent_of_their_mean_size": 84.0}, "LC-ωPBE-D3(BJ) against ωB97M-V": {"on_each_member's_sign": {"agree": 4, "disagree": 0}, "on_each_pair's_order": {"agree": 2, "disagree": 0, "too_close_to_tell": 4}, "mean_difference": 4.23, "mean_absolute_difference_as_percent_of_the_mean_size": 10.6, "mean_absolute_difference_in_changes_between_members_as_percent_of_their_mean_size": 49.7}, "ωB97M-V in C-PCM against ωB97M-V": {"on_each_member's_sign": {"agree": 4, "disagree": 0}, "on_each_pair's_order": {"agree": 2, "disagree": 0, "too_close_to_tell": 4}, "mean_difference": 2.2, "mean_absolute_difference_as_percent_of_the_mean_size": 11.7, "mean_absolute_difference_in_changes_between_members_as_percent_of_their_mean_size": 103.5}}}, {"quantity": "the free energy of the whole reaction with the neutral reagent, between separate molecules with no explicit water at 25 °C, in kJ/mol", "methods_and_checks": ["Each cluster is a free molecule, whose name gives the bond that breaks after a dash, or as atoms 1 and 2 of its SMILES, and one step's rate isn't a film's etch rate. The functionals' values are def2-TZVPD single points by PySCF 2.15.1, in SMD water unless another continuum is named, on B3LYP-D4's structures, which a learned potential proposed, and with B3LYP-D4's vibrations. Any CCSD(T) is Psi4 1.11's DLPNO, with MP2's correction to the basis limit and ωB97M-V's solvation. The separate reactants are the cluster alone, and the etchant with its waters, each at 1 mol/L but for water, which is pure.", "Against eight measured equilibria, ωB97M-V's net reactions are 28 kJ/mol (109%) too favourable for the four in which HF replaces a borate's OH, and 6 (47%) off on average for the rest.", "Against the NBS tables (Wagman et al., J. Phys. Chem. Ref. Data 11, Suppl. 2, 1982), ωB97M-V in SMD hydrates a lone HF 14 kJ/mol (43%) too weakly, and a water 4 kJ/mol (16%) too strongly, which by itself makes the side with HF too high."], "members": [{"member": "Ge(OH)₃–OGeH₃", "ωB97M-V": -23.3, "PBE0-D3(BJ)": -22.5, "r²SCAN-D4": -26.0, "LC-ωPBE-D3(BJ)": -22.1, "CCSD(T)": -18.2, "ωB97M-V in C-PCM": -18.5}, {"member": "GeCl(OH)₂–OGeH₃", "ωB97M-V": -18.7, "PBE0-D3(BJ)": -17.5, "r²SCAN-D4": -21.9, "LC-ωPBE-D3(BJ)": -17.2, "CCSD(T)": -13.1, "ωB97M-V in C-PCM": -14.1}, {"member": "GeCl₂(OH)–OGeH₃", "ωB97M-V": -10.1, "PBE0-D3(BJ)": -8.7, "r²SCAN-D4": -13.7, "LC-ωPBE-D3(BJ)": -8.3, "CCSD(T)": -4.8, "ωB97M-V in C-PCM": -7.1}, {"member": "GeCl₃–OGeH₃", "ωB97M-V": -0.8, "PBE0-D3(BJ)": 1.0, "r²SCAN-D4": -4.5, "LC-ωPBE-D3(BJ)": 1.0, "CCSD(T)": 5.6, "ωB97M-V in C-PCM": -0.8}], "agreement": {"margin": 4.0, "all methods": {"on_each_member's_sign": {"agree": 3, "disagree": 1}, "on_each_pair's_order": {"agree": 6, "disagree": 0}}, "PBE0-D3(BJ) against ωB97M-V": {"on_each_member's_sign": {"agree": 3, "disagree": 0, "too_close_to_tell": 1}, "on_each_pair's_order": {"agree": 6, "disagree": 0}, "mean_difference": 1.3, "mean_absolute_difference_as_percent_of_the_mean_size": 9.8, "mean_absolute_difference_in_changes_between_members_as_percent_of_their_mean_size": 4.2}, "r²SCAN-D4 against ωB97M-V": {"on_each_member's_sign": {"agree": 3, "disagree": 0, "too_close_to_tell": 1}, "on_each_pair's_order": {"agree": 6, "disagree": 0}, "mean_difference": -3.3, "mean_absolute_difference_as_percent_of_the_mean_size": 25.0, "mean_absolute_difference_in_changes_between_members_as_percent_of_their_mean_size": 4.5}, "LC-ωPBE-D3(BJ) against ωB97M-V": {"on_each_member's_sign": {"agree": 3, "disagree": 0, "too_close_to_tell": 1}, "on_each_pair's_order": {"agree": 6, "disagree": 0}, "mean_difference": 1.57, "mean_absolute_difference_as_percent_of_the_mean_size": 11.9, "mean_absolute_difference_in_changes_between_members_as_percent_of_their_mean_size": 2.8}, "CCSD(T) against ωB97M-V": {"on_each_member's_sign": {"agree": 3, "disagree": 0, "too_close_to_tell": 1}, "on_each_pair's_order": {"agree": 6, "disagree": 0}, "mean_difference": 5.6, "mean_absolute_difference_as_percent_of_the_mean_size": 42.3, "mean_absolute_difference_in_changes_between_members_as_percent_of_their_mean_size": 5.5}, "ωB97M-V in C-PCM against ωB97M-V": {"on_each_member's_sign": {"agree": 3, "disagree": 0, "too_close_to_tell": 1}, "on_each_pair's_order": {"agree": 6, "disagree": 0}, "mean_difference": 3.1, "mean_absolute_difference_as_percent_of_the_mean_size": 23.4, "mean_absolute_difference_in_changes_between_members_as_percent_of_their_mean_size": 21.0}}}]}